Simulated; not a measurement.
{"formula": "Li2ZnSnF6", "space_group": "R3", "property": "relaxed structure and formation energy", "method": {"name": "r²SCAN", "program": "dft", "known_error": "On oxides and halides in our tests, it missed measured formation enthalpies by 0.07 eV per atom and volumes by 1% on average. Its competing phases and elements may have used any of our builds. Put on one zero, their energies agreed within 0.13 meV per atom in nine of ten, but about one magnetic run in fifty ended in another state."}, "notes": ["A learned potential took the relaxation's first steps, and DFT finished it. No distortion of lower symmetry was looked for, except any that an order of spins or orbitals brings, so the crystal may be unstable against one.", "The values with spin–orbit coupling rest on a further run, with no atom moved. All the others leave it out.", "The hull is built from a list of measured and predicted phases of these elements, in the same method. Most of those were relaxed by a learned potential and then loosely by DFT, which in a few left the potential's cell as it was.", "A label such as Li1 counts that element's sites, in the structure's order.", "The formation energy is relative to bcc Li, hcp Zn, grey Sn and F₂ molecules.", "Our list of phases has no other structure of this formula, so none was compared.", "The gap of a halide in r²SCAN is typically 25 to 35% too narrow, by our tests."], "values": {"formation_energy_eV_per_atom": -2.691, "energy_above_hull_meV_per_atom": 77, "cohesive_energy_eV_per_atom": 4.01, "band_gap_eV": 3.71, "gap_is_direct": false, "least_direct_gap_eV": 4.12, "density_g_per_cm3": 4.51, "volume_Å3_per_atom": 11.48, "magnetic_order": "none", "formation_energy_with_spin_orbit_eV_per_atom": -2.687, "band_gap_with_spin_orbit_eV": 3.69, "least_direct_gap_with_spin_orbit_eV": 4.1, "dimensions_of_bonding": 3, "is_polar": true, "nearest_neighbours_Å": {"Li–F": 1.89, "Zn–F": 2.05, "Sn–F": 2.38}, "neighbours": {"Li1": "6 F (3 at 1.89 and 3 at 2.19 Å) [LiF₆ octahedron, uneven bonds, angles 80 to 99°]", "Li2": "6 F (3 at 2.03 and 3 at 2.09 Å) [LiF₆ octahedron, angles 77 to 102°]", "Zn": "6 F (3 at 2.05 and 3 at 2.07 Å) [ZnF₆ octahedron, angles 78 to 103°]", "Sn": "6 F (3 at 2.38 and 3 at 2.39 Å)", "F1": "2 Li at 2.03 and 2.19 Å, 1 Zn at 2.05 Å and 1 Sn at 2.38 Å", "F2": "2 Li at 1.89 and 2.09 Å, 1 Zn at 2.07 Å and 1 Sn at 2.39 Å"}, "shortest_distances_of_other_pairs_Å": {"Li–Zn": 2.89, "Li–Sn": 3.13, "Zn–Sn": 3.71, "Li–Li": 3.85}, "lowest_mixture_of_other_formulas": [{"formula": "LiF", "space_group": "Fm-3m", "share_of_atoms": 0.4, "formation_energy_eV_per_atom": -3.171, "structure_is_from": "the Materials Project"}, {"formula": "ZnF2", "space_group": "P4_2/mnm", "share_of_atoms": 0.3, "formation_energy_eV_per_atom": -2.591, "structure_is_from": "the Materials Project"}, {"formula": "SnF2", "space_group": "Pbcn", "share_of_atoms": 0.3, "formation_energy_eV_per_atom": -2.406, "structure_is_from": "our own calculations"}], "energy_above_that_mixture_meV_per_atom": 77}, "structure": {"cell": {"a": 5.327, "c": 14.014}, "sites": [["Li", "3a", 0, 0, 0], ["Li", "3a", 0, 0, 0.4989], ["Zn", "3a", 0, 0, 0.7048], ["Sn", "3a", 0, 0, 0.2233], ["F", "9b", 0.0033, 0.3143, 0.1017], ["F", "9b", 0.0181, 0.578, 0.2693]], "relaxed_in": "r²SCAN", "before_relaxation": {"source": "a calculated one from the Alexandria database", "space_group": "R3", "cell": {"a": 5.432, "c": 14.434}, "sites": [["Li", "3a", 0, 0, 0], ["Li", "3a", 0, 0, 0.4974], ["Zn", "3a", 0, 0, 0.7044], ["Sn", "3a", 0, 0, 0.2196], ["F", "9b", 0.0039, 0.3207, 0.1003], ["F", "9b", 0.0201, 0.5933, 0.271]]}}, "notes_on_the_results": {"notes": ["Through its 6 F, Li1 shares a face with 1 Sn, edges with 3 Zn, and corners with 6 Li (Li–F–Li 132 to 153°) and 3 Sn. Through its 6 F, Li2 shares a face with 1 Zn, edges with 3 Sn, and corners with 6 Li (Li–F–Li 132 to 153°) and 3 Zn. Through its 6 F, Zn shares a face with 1 Li, edges with 3 Li, and corners with 3 Li and 6 Sn. Through its 6 F, Sn shares a face with 1 Li, edges with 3 Li, and corners with 3 Li and 6 Zn.", "The SnF₂ in the mixture lies 4 meV per atom below a measured form, which is in space group C2/c (COD 1523455).", "No moments survive from a start with parallel spins.", "The band gap is indirect, from a point near k = (0.57, −0.43, 1) to the zone-boundary point k = (0, 0, 1.5). The least direct gap lies at the zone-boundary point k = (0, 0, 1.5). Here k is in the reciprocal axes of the conventional cell."]}, "run_times": {"relaxation_and_ground_state": ["The learned potential PET-MAD, first guess at the structure, which DFT may not use (10 atoms): 10 s on 4 vCPUs (Intel Xeon).", "r²SCAN single point, 3 runs (10 atoms): from 4 s (4×4×4 k-mesh) to 12 s (7×7×7 k-mesh) on 4 vCPUs (Intel Xeon), summing to 24 s.", "r²SCAN relaxation (10 atoms, 98 k-points, 5 steps): 7 s on 4 vCPUs (Intel Xeon).", "r²SCAN single point with band energies, 3 runs (10 atoms, 98 k-points): from 5 s (bands at 7 k-points) to 19 s (bands at 92 k-points) on 4 vCPUs, summing to 32 s.", "r²SCAN+SOC single point with band energies (10 atoms, 4×4×4 k-mesh, bands at 10 k-points): 10 s on 4 vCPUs (Intel Xeon).", "Together these used 5.5 vCPU-minutes."]}}